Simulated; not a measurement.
{"formula": "Ba3MoO6", "space_group": "C2/m", "property": "relaxed structure and formation energy", "method": {"name": "r²SCAN", "program": "dft", "known_error": "On oxides and halides in our tests, it missed measured formation enthalpies by 0.07 eV per atom and volumes by 1% on average. Its competing phases and elements may have used any of our builds. Put on one zero, their energies agreed within 0.13 meV per atom in nine of ten, but about one magnetic run in fifty ended in another state."}, "notes": ["A learned potential took the relaxation's first steps, and DFT finished it. No distortion of lower symmetry was looked for, except any that an order of spins or orbitals brings, so the crystal may be unstable against one.", "The hull is built from a list of measured and predicted phases of these elements, in the same method. Most of those were relaxed by a learned potential and then loosely by DFT, which in a few left the potential's cell as it was.", "In our tests the cohesive energies of 22 transition metals missed by 0.4 eV per atom on average, and a compound carries its elements' errors in proportion.", "A label such as Ba1 counts that element's sites, in the structure's order.", "The formation energy is relative to bcc Ba, bcc Mo and O₂ molecules.", "The gap in r²SCAN is typically 20 to 30% too narrow, by our tests."], "values": {"formation_energy_eV_per_atom": -2.784, "energy_above_hull_meV_per_atom": 26, "cohesive_energy_eV_per_atom": 5.66, "band_gap_eV": 2.36, "gap_is_direct": false, "least_direct_gap_eV": 2.76, "density_g_per_cm3": 5.95, "volume_Å3_per_atom": 16.87, "magnetic_order": "none", "dimensions_of_bonding": 3, "is_polar": false, "nearest_neighbours_Å": {"Mo–O": 1.93, "Ba–O": 2.58}, "neighbours": {"Ba1": "6 O (4 at 2.58 and 2 at 2.63 Å) [BaO₆ octahedron, angles 82 to 98°]", "Ba2": "9 O (5 at 2.67 to 2.75 and 4 at 3.14 to 3.37 Å) [3 more O at 3.67 to 3.74 Å]", "Mo": "6 O at 1.93 Å [MoO₆ octahedron]", "O1": "1 Mo at 1.93 Å and 4 Ba (1 at 2.63, 1 at 2.72 and 2 at 3.14 Å)", "O2": "1 Mo at 1.93 Å and 4 Ba (3 at 2.58 to 2.75 and 1 at 3.37 Å)"}, "shortest_distances_of_other_pairs_Å": {"Ba–Mo": 3.69, "Ba–Ba": 3.78}, "lowest_mixture_of_other_formulas": [{"formula": "Ba2MoO5", "space_group": "Pna2_1", "share_of_atoms": 0.8, "formation_energy_eV_per_atom": -2.823, "structure_is_by_analogy": true}, {"formula": "BaO", "space_group": "Fm-3m", "share_of_atoms": 0.2, "formation_energy_eV_per_atom": -2.759, "structure_is_from": "the Materials Project"}], "energy_above_that_mixture_meV_per_atom": 26}, "structure": {"cell": {"a": 10.503, "b": 6.09, "c": 6.315, "beta": 123.38}, "sites": [["Ba", "2a", 0, 0, 0], ["Ba", "4i", 0.243, 0, 0.7273], ["Mo", "2d", 0, 0.5, 0.5], ["O", "4i", 0.2956, 0, 0.1995], ["O", "8j", 0.0588, 0.277, 0.3523]], "relaxed_in": "r²SCAN", "before_relaxation": {"source": "a calculated one from the Alexandria database", "space_group": "C2/m", "cell": {"a": 10.662, "b": 6.2, "c": 6.381, "beta": 123.31}, "sites": [["Ba", "2a", 0, 0, 0], ["Ba", "4i", 0.2432, 0, 0.7253], ["Mo", "2d", 0, 0.5, 0.5], ["O", "4i", 0.2952, 0, 0.1971], ["O", "8j", 0.0594, 0.2771, 0.3517]]}}, "notes_on_the_results": {"notes": ["Through its 6 O, Ba1 shares faces with 2 Ba, edges with 6 Ba, and corners with 6 Mo. Through its 9 O, Ba2 shares faces with 2 Ba and 2 Mo, edges with 7 Ba and 1 Mo, and corners with 6 Ba and 1 Mo. Through its 6 O, Mo shares faces with 4 Ba, edges with 2 Ba, and corners with 8 Ba.", "Another structure of this formula, one from Alexandria in space group P2_1/c, lies 3 meV per atom below the crystal, which counts as a tie, and has nearly the same volume.", "No moments survive from a start with parallel spins.", "The band gap is indirect, from the zone-boundary point k = (0, 0, 0.5) to the zone-boundary point k = (1, 0, 0). The least direct gap lies at the zone-boundary point k = (0.5, 0.5, −0.5). Here k is in the reciprocal axes of the conventional cell."]}, "run_times": {"relaxation_and_ground_state": ["The learned potential PET-MAD, first guess at the structure, which DFT may not use (10 atoms): 13 s on 4 vCPUs (AMD EPYC).", "r²SCAN single point, 2 runs (10 atoms): 10 s (60 k-points, spin-polarised) and 14 s (6×6×6 k-mesh) on 4 vCPUs (AMD EPYC).", "r²SCAN relaxation (10 atoms, 60 k-points, 4 steps): 10 s on 4 vCPUs (AMD EPYC).", "r²SCAN single point with band energies, 3 runs (10 atoms, 60 k-points): from 7 s (bands at 17 k-points) to 16 s (bands at 116 k-points) on 4 vCPUs (AMD EPYC), summing to 32 s.", "Together these used 5.3 vCPU-minutes."]}}